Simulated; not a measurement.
{"formula": "Y2ScCu", "space_group": "P4mm", "property": "magnetic ground state among collinear orders", "method": {"name": "r²SCAN", "program": "dft", "known_error": "On metals with no moment on V to Ni or in an f shell in our tests, it told rightly whether a magnet has a net moment or is an antiferromagnet in 4 of 7, gave moments to 7 of 18 that have no magnetic order, and made weak magnets' moments several times too large. Its competing phases and elements may have used any of our builds. Put on one zero, their energies agreed within 0.13 meV per atom in nine of ten, but about one magnetic run in fifty ended in another state."}, "notes": ["The moments are spins alone, and a site's is that within a sphere whose radius is about 0.4 of its atom's shortest bond.", "A label such as Y1 counts that element's sites, in the structure's order.", "r²SCAN can give a metal moments that are too large, or that the real one lacks, and can choose the wrong order."], "caution": "Some of these results are doubtful; see the notes after them.", "values": {"magnetic_order": "ferromagnetic", "kind_of_order_is_decided_in_this_method": false, "net_moment_μB_per_formula_unit": 1.57, "magnetisation_T": 0.18, "site_moments_μB": {"Y1": 0.06, "Y2": 0.45, "Sc": 0.27}, "spin_polarisation_at_fermi_level_percent": -19, "list_of_orders": [{"order": "parallel spins", "energy_meV_per_magnetic_atom": 0}, {"order": "spins opposed in none of the Y2–Y2 pairs at 3.43 Å and all of the Sc–Y2 pairs at 6.58 Å", "energy_meV_per_magnetic_atom": 4.5}, {"order": "spins opposed in half of the Y2–Y2 pairs at 3.43 Å (0.1 μB on Sc)", "energy_meV_per_magnetic_atom": 8.7}]}, "structure": {"cell": {"a": 3.433, "c": 8.528}, "sites": [["Y", "1a", 0, 0, 0], ["Y", "1b", 0.5, 0.5, 0.3399], ["Sc", "1a", 0, 0, 0.6241], ["Cu", "1b", 0.5, 0.5, 0.7859]], "relaxed_in": "r²SCAN", "starting_structure": "a calculated one from the Alexandria database"}, "ground_state": {"method": "r²SCAN", "program": "dft", "energy_above_hull_meV_per_atom": 83}, "notes_on_the_results": {"notes": ["By their coarse meshes of k-points, the list's energies can be several meV off.", "The polarisation is averaged over about 0.1 eV, and is negative since it favours the minority spin.", "The magnetic order is undecided, since the lowest states are too close to rank with confidence. One of them has opposed spins and no net moment, and the values are for another.", "No state is clearly lower than this one, of those found from 11 collinear starts. The list's distances and energies, per magnetic atom, are from rougher runs with fewer k-points, on the structure relaxed from parallel spins. With the two compared states relaxed and with the full k-points, the best other state (spins opposed in half of the Y2–Y2 pairs at 3.43 Å) lies 0.2 meV per magnetic atom lower. That is so slight that parallel spins are shown by convention. The list leaves out the state without moments, which lies at +32. The atoms that count as magnetic here are half of the Y and all of the Sc."]}}